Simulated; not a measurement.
{"formula": "Cs7Cu6F19", "space_group": "P2_1/c", "property": "magnetic ground state among collinear orders", "method": {"name": "r²SCAN+U (U = 3 eV on Cu)", "program": "dft", "known_error": "It can choose the wrong order, or give one to a crystal that really has none, and on three antiferromagnets of divalent Cu in our tests, r²SCAN with a U made the strongest coupling 1.3 to 1.9 times the measured one. Its competing phases and elements may have used any of our builds. Put on one zero, their energies agreed within 0.13 meV per atom in nine of ten, but about one magnetic run in fifty ended in another state."}, "notes": ["The moments are spins alone, and a site's is that within a sphere whose radius is about 0.4 of its atom's shortest bond.", "A label such as Cu1 counts that element's sites, in the structure's order.", "In our tests on five chlorides and bromides, the gap in r²SCAN with a U was up to 1.5 eV too narrow. We have tested no fluoride, whose gap may be several eV too narrow."], "caution": "Some of these results are doubtful; see the notes after them.", "structure": {"cell": {"a": 11.533, "b": 6.269, "c": 15.78, "beta": 98.18}, "sites": [["Cs", "2a", 0, 0, 0], ["Cs", "4e", 0.0949, 0.0084, 0.7071], ["Cs", "4e", 0.3407, -0.0042, 0.9346], ["Cs", "4e", 0.4462, 0.009, 0.6534], ["Cu", "4e", 0.1699, 0.0061, 0.4862], ["Cu", "4e", 0.2279, 0.5018, 0.8226], ["Cu", "4e", 0.2717, 0.5061, 0.6549], ["F", "2c", 0, 0, 0.5], ["F", "4e", 0.1222, 0.4998, 0.694], ["F", "4e", 0.1345, 0.1991, 0.3904], ["F", "4e", 0.1402, 0.7209, 0.8644], ["F", "4e", 0.2089, 0.7086, 0.0681], ["F", "4e", 0.2252, 0.2226, 0.0755], ["F", "4e", 0.3135, 0.22, 0.2812], ["F", "4e", 0.3162, 0.7026, 0.754], ["F", "4e", 0.3283, 0.5019, 0.9531], ["F", "4e", 0.4241, 0.5112, 0.6268]], "relaxed_in": "r²SCAN+U (U = 3 eV on Cu)", "starting_structure": "a measured one from the Crystallography Open Database"}, "values": {"magnetic_order": "antiferromagnetic", "kind_of_order_is_decided_in_this_method": true, "net_moment_μB_per_formula_unit": 0.0, "site_moments_μB": {"Cu1": [0.78, -0.78], "Cu2": [0.78, -0.78], "Cu3": [0.78, -0.78], "F2": [0.06, -0.06], "F3": [0.08, -0.08], "F4": [0.05, -0.05], "F5": [0.05, -0.05], "F6": [0.05, -0.05], "F7": [0.05, -0.05], "F8": [0.08, -0.08], "F9": [0.06, -0.06], "F10": [0.06, -0.06]}, "list_of_orders": [{"order": "the ground state's order (spins opposed in none of the Cu1–Cu2 pairs at 2.76 Å, none of the Cu2–Cu3 pairs at 2.76 Å, all of the Cu1–Cu1 pairs at 4.01 Å, none of the Cu1–Cu3 pairs at 4.17 Å and all of the Cu3–Cu3 pairs at 6.48 Å)", "energy_meV_per_magnetic_atom": -4.2}, {"order": "spins opposed in none of the Cu1–Cu2 pairs at 2.76 Å, none of the Cu2–Cu3 pairs at 2.76 Å, all of the Cu1–Cu1 pairs at 4.01 Å, none of the Cu1–Cu3 pairs at 4.17 Å and none of the Cu3–Cu3 pairs at 6.48 Å", "energy_meV_per_magnetic_atom": -4.2}, {"order": "spins opposed in 1/4 of the Cu1–Cu2 pairs at 2.76 Å, none of the Cu2–Cu3 pairs at 2.76 Å, all of the Cu1–Cu1 pairs at 4.01 Å, 1/4 of the Cu1–Cu3 pairs at 4.17 Å and half of the Cu3–Cu3 pairs at 6.48 Å", "energy_meV_per_magnetic_atom": -3.5}, {"order": "spins opposed in none of the Cu1–Cu2 pairs at 2.76 Å, none of the Cu2–Cu3 pairs at 2.76 Å, all of the Cu1–Cu1 pairs at 4.01 Å, all of the Cu1–Cu3 pairs at 4.17 Å and all of the Cu3–Cu3 pairs at 6.48 Å", "energy_meV_per_magnetic_atom": -2.2}, {"order": "parallel spins", "energy_meV_per_magnetic_atom": 0}]}, "ground_state": {"method": "r²SCAN+U", "program": "dft", "energy_above_hull_meV_per_atom": 0}, "notes_on_the_results": {"notes": ["By their coarse meshes of k-points, the list's energies can be several meV off.", "Spins are parallel out to 2.76 Å, and opposed in all of the Cu1–Cu1 pairs at 4.01 Å and in none of the Cu1–Cu3 pairs at 4.17 Å. The pairs that F bridges at over 140° are Cu–F–Cu at 4.01 Å (180°), all opposed; and Cu–F–Cu at 4.17 Å (172 to 178°), all parallel.", "This is the lowest state found from 61 collinear starts. The list's distances and energies, per Cu, are from rougher runs with fewer k-points, on the structure relaxed from parallel spins. With the full k-points, and relaxed only where that promised a gain, this state lies 4.2 meV per Cu below parallel spins. Relaxing this order promised next to no gain, so its structure is the one to which the parallel start relaxed. The list leaves out further states, from −3.4 up.", "The electrons with a U may settle in several states, and this is the lowest that a search found in this cell."]}}